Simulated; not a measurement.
{"formula": "InAlSb2", "space_group": "I-42d", "property": "point defect", "of": {"defect": "interstitial Sb"}, "method": {"name": "r²SCAN+rVV10 supercell at one k-point, searched from several starting structures in PBEsol, corrected for its size, and set against HSE06's band edges", "program": "VASP 6.6.1, with our DFT code for the band edges and the permittivity, and pydefect 0.10.1 for the correction", "known_error": "This sort of defect wasn't checked systematically, but donors' levels deeper than 0.1 eV were 0.4 eV from measured ones on average, and anion vacancies' 0.6 eV; formation energies were 0.5 eV off for Schottky and Frenkel pairs, nearly all in halides, and a like calculation of neutral oxygen vacancies was 0.8 eV off."}, "notes": ["Charges from +3 to −3 were calculated, in a supercell of 48 atoms whose images lie 11.8 Å apart. There, at one mean-value k-point, away from Γ, VASP relaxed 25 defect structures with PBEsol, and then, with r²SCAN+rVV10, the best at each charge that the defect held. A relaxation stops, often at its first step in the second functional, once it is predicted to gain under 4 meV more in the first or 8 meV in the second, and that gain is counted. One that runs out of steps may have up to 50 meV left. The size correction (after Kumagai and Oba) uses a static permittivity of 13.6 to 13.8 by axis.", "The remaining notes are on the crystal's structure and ground state.", "Without spin–orbit coupling, a narrow gap in r²SCAN+rVV10 of a compound of Sb, Te, Hg or Tl can be too wide as well as too narrow.", "With spin–orbit coupling a gap in r²SCAN+rVV10 is usually too narrow, so it needn't be nearer the real one than the gap without."], "caution": "Some of these results are doubtful; see the notes after them.", "values": {"host_band_gap_eV": 1.33, "stable_charges": [3, 1, 0, -1], "further_charges_may_be_stable": true, "transition_levels": [{"charges": "+3/+1", "above_valence_band_eV": 0.17, "below_conduction_band_eV": 1.16}, {"charges": "+1/0", "above_valence_band_eV": 0.37, "below_conduction_band_eV": 0.96}, {"charges": "0/-1", "above_valence_band_eV": 0.83, "below_conduction_band_eV": 0.5}], "formation_energy_with_fermi_level_at_valence_band_top_eV": {"+3": 2.25, "+2": 2.43, "+1": 2.58, "0": 2.95, "-1": 3.78, "-2": 5.44}, "formation_energy_with_fermi_level_in_mid_gap_eV": 2.95, "growth_for_these_energies": {"favours_the_defect": "most", "chemical_potentials_from_elements_at_0_K_eV": {"Sb": 0.0}, "in_equilibrium_with": ["elemental Sb"]}, "opposite_growth": {"chemical_potentials_from_elements_at_0_K_eV": {"Sb": -0.41}, "in_equilibrium_with": ["elemental In", "solid AlSb from the Materials Project"], "adds_to_formation_energy_eV": 0.41}, "unpaired_electrons": {"+3": 0, "+1": 0, "0": 1, "-1": 0}, "capture_of_a_carrier": {"charge_before": -1, "captures": "hole", "zero_phonon_line_eV": 0.83, "relaxation_energy_eV": 0.12, "mean_phonon_energy_meV": 21, "huang_rhys_factor": 5.9, "classical_barrier_to_nonradiative_capture_eV": 0.99, "emission_peak_if_radiative_eV": 0.7, "emission_width_at_300_K_eV": 0.19}}, "structure": {"cell": {"a": 6.335, "c": 12.634}, "sites": [["In", "4a", 0, 0, 0], ["Al", "4b", 0, 0, 0.5], ["Sb", "8d", 0.271, 0.25, 0.125]], "relaxed_in": "r²SCAN+rVV10", "starting_structure": "a calculated one from the Alexandria database"}, "ground_state": {"method": "r²SCAN+rVV10", "program": "our DFT code", "energy_above_hull_meV_per_atom": 0, "magnetic_order": "none"}, "notes_on_the_results": {"notes": ["Aligned by the mean electrostatic potential, HSE06's valence-band top lies 0.17 eV below r²SCAN+rVV10's, and its conduction-band bottom 0.07 eV above r²SCAN+rVV10's, whose gap is 1.09 eV with the supercell's settings. These values leave out spin–orbit coupling, which narrows the ground state's gap by 0.20 eV. Unless it is said below, a deep level stays put while those edges move, so its depth changes by that edge's shift.", "The level (+3/+1) takes more than one electron at once, but there the charge +2 lies 0.01 eV higher, so near that a negative U isn't shown.", "At a charge of −1, it has 2 In at 2.69 to 2.96 Å, 1 Al at 2.76 Å and 2 Sb at 2.91 to 3.25 Å, and one Sb atom has moved 1.4 Å away from it. At a charge of 0, with one unpaired electron and 55% of the atoms' spin on two Sb, it has 2 In at 2.73 to 3.06 Å, 1 Al at 2.84 Å and 2 Sb at 2.85 to 3.28 Å, and one Sb atom has moved 1.4 Å away from it. At a charge of +1, it has 2 Al at 2.55 to 3.00 Å and 2 Sb at 2.76 to 2.99 Å, and one Sb atom has moved 1.0 Å away from it. At a charge of +3, it has 2 Al at 2.96 to 3.00 Å, 2 In at 3.05 to 3.09 Å and 6 Sb at 3.13 to 3.20 Å.", "At a charge of −1 the defect can capture a hole from the valence-band top, which frees 0.83 eV. The atoms then move, by 3.2 amu^½ Å in mass-weighted distance, and give 0.12 eV to phonons, so the emission peaks at 0.70 eV. By the forces that set off that motion, the phonons' mean energy is 21 meV, and so the Huang–Rhys factor is 5.9. That makes the band 0.12 eV wide at half its height in the cold, and 0.19 eV at 300 K. The two states' parabolas cross 0.99 eV up, which is the classical barrier to capture without light. Any error in HSE06's gap passes into these energies. Stiff modes rule the phonons' mean energy, so the Huang–Rhys factor is a lower bound. In our tests in GaN, this method's emission peaks were 0.15 to 0.9 eV too low.", "That near the valence-band top, and at so high a charge, (+3/+1) may not lie in the gap at all, given the error of the correction for the cell's size. The search stops at a charge of +3, though the defect has more electrons to lose. So a level may be missing, and the formation energy too high where the Fermi level is low.", "With the Fermi level at the valence-band top, the formation energy is 7.85 eV at a charge of −3. By these runs that charge is never stable, and in a larger cell the defect may not keep it.", "The size correction reaches 1.6 eV, so the energy at a charge of +3 is less sure. The level (+3/+1) lies inside r²SCAN's own valence band, and would leave the gap if it moved with that edge to HSE06's. Each charge's spin was chosen in PBEsol, at a k-point that splits degenerate levels, so a higher one may be the true one. Only its likeliest places were calculated, so a lower one may have been missed. Only the nearest neighbours are listed, so longer bonds may be left out."]}, "run_times": {"this_property": ["Our DFT code, r²SCAN single point, 2 runs (8 atoms): 6 s (36 k-points) and 11 s (147 k-points) on 4 vCPUs (AMD EPYC).", "Our DFT code, r²SCAN single point with band energies, 3 runs (8 atoms): from 6 s (36 k-points, bands at 7 k-points) to 11 s (36 k-points, bands at 39 k-points) on 4 vCPUs (AMD EPYC), summing to 26 s.", "Our DFT code, HSE06 single point with band energies (8 atoms, 75 k-points, bands at 2 k-points): 57 s on 16 vCPUs (AMD EPYC).", "Our DFT code, r²SCAN DFPT Γ-point phonons, permittivity and Born charges with their ground state (8 atoms, 5×5×5 k-mesh, further k-points of its own for the field's response): 41 s on 16 vCPUs (AMD EPYC).", "pydefect, finite-size charge corrections, 30 runs: 2 to 4 s each on 4 vCPUs (AMD EPYC), summing to 72 s.", "Its runs, timed or not, include those on the perfect crystal, and any on an element, but not those behind its hull of competing phases."]}}